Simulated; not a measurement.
{"formula": "MnSnO4", "space_group": "Cmmm", "property": "magnetic ground state among collinear orders", "method": {"name": "r²SCAN+U (U = 1.7 eV on Mn)", "program": "dft", "known_error": "On oxides and halides with a U in our tests, it told rightly whether a magnet has a net moment or is an antiferromagnet in 158 of 184, missed measured ordered moments by 0.3 μB on average, and gave an order to 10 of 11 that really have none. Its competing phases and elements may have used any of our builds. Put on one zero, their energies agreed within 0.13 meV per atom in nine of ten, but about one magnetic run in fifty ended in another state."}, "notes": ["The moments are spins alone, and a site's is that within a sphere whose radius is about 0.4 of its atom's shortest bond.", "The values with spin–orbit coupling rest on a further run, with no atom moved and the spins started along c. All the others leave it out.", "In our tests on oxides, the gap in r²SCAN with a U missed measured ones by 0.5 eV on average, and was about as often too wide as too narrow."], "caution": "Some of these results are doubtful; see the notes after them.", "values": {"magnetic_order": "antiferromagnetic", "kind_of_order_is_decided_in_this_method": true, "net_moment_μB_per_formula_unit": 0.0, "site_moments_μB": {"Mn": [2.65, -2.65]}, "with_spin_orbit": {"sizes_of_spin_moments_μB": {"Mn": 2.65}}, "without_it_on_the_same_k_points": {"sizes_of_spin_moments_μB": {"Mn": 2.65}}, "list_of_orders": [{"order": "the ground state's order (spins opposed in none of the Mn–Mn pairs at 3.06 Å and half at 4.58 Å)", "energy_meV_per_magnetic_atom": -3.8}, {"order": "spins opposed in none of the Mn–Mn pairs at 3.06 Å and 3/4 at 4.58 Å", "energy_meV_per_magnetic_atom": -3.2}, {"order": "spins opposed in none of the Mn–Mn pairs at 3.06 Å and all at 4.58 Å", "energy_meV_per_magnetic_atom": -2.4}, {"order": "parallel spins", "energy_meV_per_magnetic_atom": 0}, {"order": "spins opposed in all of the Mn–Mn pairs at 3.06 Å and none at 4.58 Å", "energy_meV_per_magnetic_atom": 11.7}]}, "structure": {"cell": {"a": 6.43, "b": 6.527, "c": 3.059}, "sites": [["Mn", "2a", 0, 0, 0], ["Sn", "2c", 0.5, 0, 0.5], ["O", "4g", 0.2937, 0, 0], ["O", "4j", 0, 0.1817, 0.5]], "relaxed_in": "r²SCAN+U (U = 1.7 eV on Mn)", "starting_structure": "a calculated one, made by putting other elements into a structure from the Materials Project or the Crystallography Open Database and relaxing it with the learned potential PET-OMat"}, "ground_state": {"method": "r²SCAN+U", "program": "dft", "energy_above_hull_meV_per_atom": 57}, "notes_on_the_results": {"notes": ["By their coarse meshes of k-points, the list's energies can be several meV off.", "The crystal lies 57 meV per atom above another structure of this formula, one from our own calculations in space group Pbcn.", "Spins are parallel out to 3.06 Å, and opposed in half of the Mn–Mn pairs at 4.58 Å and in half at 5.51 Å. The spins form alternating (110) layers, 4.6 Å apart.", "This is the lowest state found from ten collinear starts. The list's distances and energies, per Mn, are from rougher runs with fewer k-points, on the structure relaxed from parallel spins. With the full k-points, and relaxed only where that promised a gain, this state lies 3.6 meV per Mn below parallel spins. Relaxing this order promised next to no gain, so its structure is the one to which the parallel start relaxed. The list leaves out further states, from +3.8 up."]}}